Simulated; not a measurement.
{"series": "A free film of ZrO2 with faces that come from the fluorite cube's {111}, 8 layers of cations thick, at its crystal's own lattice, with 4 × (O replaced by 2 F) on each face of the cell", "what_changes": "the phase and its face", "about": "These values are gathered from the members' own records, and the series may have further members that aren't given here. A pair of members is compared in the methods that have both. The methods disagree on it if two put it in opposite orders, each by more than any stated margin, and it's otherwise too close to tell if one is within that margin. Signs are counted likewise. A percentage is null where the mean size is within the margin. Agreement between methods doesn't show that they're right.", "quantities": [{"quantity": "the mean surface energy of its two faces, against free HF and H2O at 0 K, in J/m²", "methods_and_checks": ["Single points, in VASP unless another code is named, on r²SCAN+rVV10 structures that the learned potential PET-MAD searched, at 0 K with static nuclei. One-shot HSE06 is HSE06's energy and levels on r²SCAN+rVV10's orbitals, without self-consistency. It hasn't been checked against measurements. A search with twice the effort, from another seed, found a lower form, by over 0.02 J/m², in 3 of 34 films with an ending or moved ions that keep their phase. The largest gain was 0.09 J/m², or 8% of their mean surface energy. The records give the forms so found, but a film with no such start may have missed as much."], "members": [{"member": "monoclinic (P2₁/c), (-111)", "r²SCAN+rVV10": -1.172, "r²SCAN": -1.278, "PBEsol": -1.025, "LDA": -1.266, "one-shot HSE06": -1.039}, {"member": "monoclinic (P2₁/c), (111)", "note": "It was cut through a plane of cations, which left at least one face grooved or stepped, with its outer plane only partly filled. Its layers here are equal groups of cations in order of their heights as cut, and one may span two planes. It lies on another cut of the crystal than the one that breaks the fewest bonds, on which it ended higher or left its phase. Like films may lie on either cut, and a difference between them can be mainly due to that. The bare film that its change counts from lies on another cut of the crystal, so that change includes rearranging the film from one cut to the other. Its cut leaves two unlike faces.", "r²SCAN+rVV10": -0.881, "r²SCAN": -1.057, "PBEsol": -0.836, "LDA": -0.887, "one-shot HSE06": -0.95}, {"member": "polar orthorhombic (Pca2₁), (111)", "note": "A film that we count as having left this phase is 0.03 J/m² lower in r²SCAN+rVV10. Its faces have over 11 μC/cm² of uncancelled charge."}, {"member": "tetragonal (P4₂/nmc), (101)", "note": "It was cut through a plane of cations, which left at least one face grooved or stepped, with its outer plane only partly filled. Its layers here are equal groups of cations in order of their heights as cut, and one may span two planes. It lies on another cut of the crystal than the one that breaks the fewest bonds, on which it ended higher or left its phase. Like films may lie on either cut, and a difference between them can be mainly due to that. The bare film that its change counts from lies on another cut of the crystal, so that change includes rearranging the film from one cut to the other.", "r²SCAN+rVV10": -1.143, "r²SCAN": -1.333, "PBEsol": -1.107, "LDA": -1.178, "one-shot HSE06": -1.24}], "agreement": {"margin": 0.02, "all methods": {"on_each_member's_sign": {"agree": 3, "disagree": 0}, "on_each_pair's_order": {"agree": 2, "disagree": 1}}, "r²SCAN against r²SCAN+rVV10": {"on_each_member's_sign": {"agree": 3, "disagree": 0}, "on_each_pair's_order": {"agree": 2, "disagree": 1}, "mean_difference": -0.157, "mean_absolute_difference_as_percent_of_the_mean_size": 14.8, "mean_absolute_difference_in_changes_between_members_as_percent_of_their_mean_size": 28.9}, "PBEsol against r²SCAN+rVV10": {"on_each_member's_sign": {"agree": 3, "disagree": 0}, "on_each_pair's_order": {"agree": 2, "disagree": 1}, "mean_difference": 0.076, "mean_absolute_difference_as_percent_of_the_mean_size": 7.1, "mean_absolute_difference_in_changes_between_members_as_percent_of_their_mean_size": 38.1}, "LDA against r²SCAN+rVV10": {"on_each_member's_sign": {"agree": 3, "disagree": 0}, "on_each_pair's_order": {"agree": 3, "disagree": 0}, "mean_difference": -0.045, "mean_absolute_difference_as_percent_of_the_mean_size": 4.2, "mean_absolute_difference_in_changes_between_members_as_percent_of_their_mean_size": 30.2}, "one-shot HSE06 against r²SCAN+rVV10": {"on_each_member's_sign": {"agree": 3, "disagree": 0}, "on_each_pair's_order": {"agree": 2, "disagree": 1}, "mean_difference": -0.011, "mean_absolute_difference_as_percent_of_the_mean_size": 9.4, "mean_absolute_difference_in_changes_between_members_as_percent_of_their_mean_size": 79.0}}}, {"quantity": "the film's energy over the compound's usual crystal, against free HF and H2O at 0 K, in meV per cation", "methods_and_checks": ["Single points, in VASP unless another code is named, on r²SCAN+rVV10 structures that the learned potential PET-MAD searched, at 0 K with static nuclei. One-shot HSE06 is HSE06's energy and levels on r²SCAN+rVV10's orbitals, without self-consistency. It hasn't been checked against measurements. A search with twice the effort, from another seed, found a lower form, by over 0.02 J/m², in 3 of 34 films with an ending or moved ions that keep their phase. The largest gain was 0.09 J/m², or 8% of their mean surface energy. The records give the forms so found, but a film with no such start may have missed as much."], "members": [{"member": "monoclinic (P2₁/c), (-111)", "r²SCAN+rVV10": -202.9, "r²SCAN": -221.2, "PBEsol": -177.5, "LDA": -219.2, "one-shot HSE06": -179.9}, {"member": "monoclinic (P2₁/c), (111)", "note": "It was cut through a plane of cations, which left at least one face grooved or stepped, with its outer plane only partly filled. Its layers here are equal groups of cations in order of their heights as cut, and one may span two planes. It lies on another cut of the crystal than the one that breaks the fewest bonds, on which it ended higher or left its phase. Like films may lie on either cut, and a difference between them can be mainly due to that. The bare film that its change counts from lies on another cut of the crystal, so that change includes rearranging the film from one cut to the other. Its cut leaves two unlike faces.", "r²SCAN+rVV10": -169.8, "r²SCAN": -203.7, "PBEsol": -161.1, "LDA": -171.1, "one-shot HSE06": -183.2}, {"member": "polar orthorhombic (Pca2₁), (111)", "note": "A film that we count as having left this phase is 0.03 J/m² lower in r²SCAN+rVV10. Its faces have over 11 μC/cm² of uncancelled charge.", "r²SCAN+rVV10": -135.5, "r²SCAN": -152.1, "PBEsol": -105.4, "LDA": -137.2, "one-shot HSE06": -114.6}, {"member": "tetragonal (P4₂/nmc), (101)", "note": "It was cut through a plane of cations, which left at least one face grooved or stepped, with its outer plane only partly filled. Its layers here are equal groups of cations in order of their heights as cut, and one may span two planes. It lies on another cut of the crystal than the one that breaks the fewest bonds, on which it ended higher or left its phase. Like films may lie on either cut, and a difference between them can be mainly due to that. The bare film that its change counts from lies on another cut of the crystal, so that change includes rearranging the film from one cut to the other.", "r²SCAN+rVV10": -141.9, "r²SCAN": -156.7, "PBEsol": -117.8, "LDA": -154.2, "one-shot HSE06": -123.3}], "agreement": {"margin": 3.0, "all methods": {"on_each_member's_sign": {"agree": 4, "disagree": 0}, "on_each_pair's_order": {"agree": 5, "disagree": 1}}, "r²SCAN against r²SCAN+rVV10": {"on_each_member's_sign": {"agree": 4, "disagree": 0}, "on_each_pair's_order": {"agree": 6, "disagree": 0}, "mean_difference": -20.9, "mean_absolute_difference_as_percent_of_the_mean_size": 12.9, "mean_absolute_difference_in_changes_between_members_as_percent_of_their_mean_size": 25.6}, "PBEsol against r²SCAN+rVV10": {"on_each_member's_sign": {"agree": 4, "disagree": 0}, "on_each_pair's_order": {"agree": 6, "disagree": 0}, "mean_difference": 22.1, "mean_absolute_difference_as_percent_of_the_mean_size": 13.6, "mean_absolute_difference_in_changes_between_members_as_percent_of_their_mean_size": 28.5}, "LDA against r²SCAN+rVV10": {"on_each_member's_sign": {"agree": 4, "disagree": 0}, "on_each_pair's_order": {"agree": 6, "disagree": 0}, "mean_difference": -7.9, "mean_absolute_difference_as_percent_of_the_mean_size": 4.9, "mean_absolute_difference_in_changes_between_members_as_percent_of_their_mean_size": 24.2}, "one-shot HSE06 against r²SCAN+rVV10": {"on_each_member's_sign": {"agree": 4, "disagree": 0}, "on_each_pair's_order": {"agree": 5, "disagree": 1}, "mean_difference": 12.3, "mean_absolute_difference_as_percent_of_the_mean_size": 11.7, "mean_absolute_difference_in_changes_between_members_as_percent_of_their_mean_size": 48.5}}}, {"quantity": "the film's gap, in eV", "methods_and_checks": ["Single points, in VASP unless another code is named, on r²SCAN+rVV10 structures that the learned potential PET-MAD searched, at 0 K with static nuclei. One-shot HSE06 is HSE06's energy and levels on r²SCAN+rVV10's orbitals, without self-consistency. The crystals' ionisation energies in HSE06, one-shot or self-consistent, against 9 from photoemission on oxides and GaN: 7% off on average (our mark is 10%), and 3 are too large in size; the changes between them are 71% off (mark 50%), and 24 of 27 go the right way. This missed our marks. A search with twice the effort, from another seed, found a lower form, by over 0.02 J/m², in 3 of 34 films with an ending or moved ions that keep their phase. The largest gain was 0.09 J/m², or 8% of their mean surface energy. The records give the forms so found, but a film with no such start may have missed as much. One-shot gaps are wider than self-consistent ones by 10% in TiO2, 32% in CeO2, and within 5% of them in our other compounds that had both."], "members": [{"member": "monoclinic (P2₁/c), (-111)", "r²SCAN+rVV10": 4.18, "one-shot HSE06": 5.35}, {"member": "monoclinic (P2₁/c), (111)", "note": "It was cut through a plane of cations, which left at least one face grooved or stepped, with its outer plane only partly filled. Its layers here are equal groups of cations in order of their heights as cut, and one may span two planes. It lies on another cut of the crystal than the one that breaks the fewest bonds, on which it ended higher or left its phase. Like films may lie on either cut, and a difference between them can be mainly due to that. The bare film that its change counts from lies on another cut of the crystal, so that change includes rearranging the film from one cut to the other. Its cut leaves two unlike faces.", "r²SCAN+rVV10": 4.18, "one-shot HSE06": 5.35}, {"member": "polar orthorhombic (Pca2₁), (111)", "note": "A film that we count as having left this phase is 0.03 J/m² lower in r²SCAN+rVV10. Its faces have over 11 μC/cm² of uncancelled charge.", "r²SCAN+rVV10": 2.66, "one-shot HSE06": 3.91}, {"member": "tetragonal (P4₂/nmc), (101)", "note": "It was cut through a plane of cations, which left at least one face grooved or stepped, with its outer plane only partly filled. Its layers here are equal groups of cations in order of their heights as cut, and one may span two planes. It lies on another cut of the crystal than the one that breaks the fewest bonds, on which it ended higher or left its phase. Like films may lie on either cut, and a difference between them can be mainly due to that. The bare film that its change counts from lies on another cut of the crystal, so that change includes rearranging the film from one cut to the other.", "r²SCAN+rVV10": 4.68, "one-shot HSE06": 5.9}], "agreement": {"margin": 0.05, "one-shot HSE06 against r²SCAN+rVV10": {"on_each_member's_sign": {"agree": 4, "disagree": 0}, "on_each_pair's_order": {"agree": 5, "disagree": 0, "too_close_to_tell": 1}, "mean_difference": 1.2, "mean_absolute_difference_as_percent_of_the_mean_size": 30.6, "mean_absolute_difference_in_changes_between_members_as_percent_of_their_mean_size": 4.8}}}, {"quantity": "the crystal's ionisation energy through the film's faces, as their mean, in eV", "methods_and_checks": ["Single points, in VASP unless another code is named, on r²SCAN+rVV10 structures that the learned potential PET-MAD searched, at 0 K with static nuclei. One-shot HSE06 is HSE06's energy and levels on r²SCAN+rVV10's orbitals, without self-consistency. The crystals' ionisation energies in HSE06, one-shot or self-consistent, against 9 from photoemission on oxides and GaN: 7% off on average (our mark is 10%), and 3 are too large in size; the changes between them are 71% off (mark 50%), and 24 of 27 go the right way. This missed our marks. A search with twice the effort, from another seed, found a lower form, by over 0.02 J/m², in 3 of 34 films with an ending or moved ions that keep their phase. The largest gain was 0.09 J/m², or 8% of their mean surface energy. The records give the forms so found, but a film with no such start may have missed as much. One-shot gaps are wider than self-consistent ones by 10% in TiO2, 32% in CeO2, and within 5% of them in our other compounds that had both."], "members": [{"member": "monoclinic (P2₁/c), (-111)", "r²SCAN+rVV10": 9.53, "one-shot HSE06": 10.26}, {"member": "monoclinic (P2₁/c), (111)", "note": "It was cut through a plane of cations, which left at least one face grooved or stepped, with its outer plane only partly filled. Its layers here are equal groups of cations in order of their heights as cut, and one may span two planes. It lies on another cut of the crystal than the one that breaks the fewest bonds, on which it ended higher or left its phase. Like films may lie on either cut, and a difference between them can be mainly due to that. The bare film that its change counts from lies on another cut of the crystal, so that change includes rearranging the film from one cut to the other. Its cut leaves two unlike faces.", "r²SCAN+rVV10": 9.04, "one-shot HSE06": 9.77}, {"member": "polar orthorhombic (Pca2₁), (111)", "note": "A film that we count as having left this phase is 0.03 J/m² lower in r²SCAN+rVV10. Its faces have over 11 μC/cm² of uncancelled charge."}, {"member": "tetragonal (P4₂/nmc), (101)", "note": "It was cut through a plane of cations, which left at least one face grooved or stepped, with its outer plane only partly filled. Its layers here are equal groups of cations in order of their heights as cut, and one may span two planes. It lies on another cut of the crystal than the one that breaks the fewest bonds, on which it ended higher or left its phase. Like films may lie on either cut, and a difference between them can be mainly due to that. The bare film that its change counts from lies on another cut of the crystal, so that change includes rearranging the film from one cut to the other.", "r²SCAN+rVV10": 8.95, "one-shot HSE06": 9.67}], "agreement": {"margin": 0.05, "one-shot HSE06 against r²SCAN+rVV10": {"on_each_member's_sign": {"agree": 3, "disagree": 0}, "on_each_pair's_order": {"agree": 3, "disagree": 0}, "mean_difference": 0.727, "mean_absolute_difference_as_percent_of_the_mean_size": 7.9, "mean_absolute_difference_in_changes_between_members_as_percent_of_their_mean_size": 1.7}}}, {"quantity": "the energy of the change from the bare film, against free HF and H2O at 0 K, in eV for each (O replaced by 2 F)", "methods_and_checks": ["Single points, in VASP unless another code is named, on r²SCAN+rVV10 structures that the learned potential PET-MAD searched, at 0 K with static nuclei. One-shot HSE06 is HSE06's energy and levels on r²SCAN+rVV10's orbitals, without self-consistency. It hasn't been checked against measurements. A search with twice the effort, from another seed, found a lower form, by over 0.02 J/m², in 3 of 34 films with an ending or moved ions that keep their phase. The largest gain was 0.09 J/m², or 8% of their mean surface energy. The records give the forms so found, but a film with no such start may have missed as much."], "members": [{"member": "monoclinic (P2₁/c), (-111)", "r²SCAN+rVV10": -1.755, "r²SCAN": -1.673, "PBEsol": -1.458, "LDA": -1.772, "one-shot HSE06": -1.441}, {"member": "monoclinic (P2₁/c), (111)", "note": "It was cut through a plane of cations, which left at least one face grooved or stepped, with its outer plane only partly filled. Its layers here are equal groups of cations in order of their heights as cut, and one may span two planes. It lies on another cut of the crystal than the one that breaks the fewest bonds, on which it ended higher or left its phase. Like films may lie on either cut, and a difference between them can be mainly due to that. The bare film that its change counts from lies on another cut of the crystal, so that change includes rearranging the film from one cut to the other. Its cut leaves two unlike faces.", "r²SCAN+rVV10": -1.886, "r²SCAN": -1.848, "PBEsol": -1.633, "LDA": -1.856, "one-shot HSE06": -1.691}, {"member": "polar orthorhombic (Pca2₁), (111)", "note": "A film that we count as having left this phase is 0.03 J/m² lower in r²SCAN+rVV10. Its faces have over 11 μC/cm² of uncancelled charge.", "r²SCAN+rVV10": -1.881, "r²SCAN": -1.831, "PBEsol": -1.614, "LDA": -1.871, "one-shot HSE06": -1.651}, {"member": "tetragonal (P4₂/nmc), (101)", "note": "It was cut through a plane of cations, which left at least one face grooved or stepped, with its outer plane only partly filled. Its layers here are equal groups of cations in order of their heights as cut, and one may span two planes. It lies on another cut of the crystal than the one that breaks the fewest bonds, on which it ended higher or left its phase. Like films may lie on either cut, and a difference between them can be mainly due to that. The bare film that its change counts from lies on another cut of the crystal, so that change includes rearranging the film from one cut to the other.", "r²SCAN+rVV10": -1.849, "r²SCAN": -1.825, "PBEsol": -1.631, "LDA": -1.837, "one-shot HSE06": -1.703}], "agreement": {"margin": 0.03, "all methods": {"on_each_member's_sign": {"agree": 4, "disagree": 0}, "on_each_pair's_order": {"agree": 3, "disagree": 1, "too_close_to_tell": 2}}, "r²SCAN against r²SCAN+rVV10": {"on_each_member's_sign": {"agree": 4, "disagree": 0}, "on_each_pair's_order": {"agree": 3, "disagree": 0, "too_close_to_tell": 3}, "mean_difference": 0.0485, "mean_absolute_difference_as_percent_of_the_mean_size": 2.6, "mean_absolute_difference_in_changes_between_members_as_percent_of_their_mean_size": 43.8}, "PBEsol against r²SCAN+rVV10": {"on_each_member's_sign": {"agree": 4, "disagree": 0}, "on_each_pair's_order": {"agree": 3, "disagree": 0, "too_close_to_tell": 3}, "mean_difference": 0.259, "mean_absolute_difference_as_percent_of_the_mean_size": 14.0, "mean_absolute_difference_in_changes_between_members_as_percent_of_their_mean_size": 59.1}, "LDA against r²SCAN+rVV10": {"on_each_member's_sign": {"agree": 4, "disagree": 0}, "on_each_pair's_order": {"agree": 4, "disagree": 0, "too_close_to_tell": 2}, "mean_difference": 0.00875, "mean_absolute_difference_as_percent_of_the_mean_size": 0.9, "mean_absolute_difference_in_changes_between_members_as_percent_of_their_mean_size": 33.6}, "one-shot HSE06 against r²SCAN+rVV10": {"on_each_member's_sign": {"agree": 4, "disagree": 0}, "on_each_pair's_order": {"agree": 3, "disagree": 1, "too_close_to_tell": 2}, "mean_difference": 0.221, "mean_absolute_difference_as_percent_of_the_mean_size": 12.0, "mean_absolute_difference_in_changes_between_members_as_percent_of_their_mean_size": 126.8}}}, {"quantity": "the mean surface stress, in N/m", "methods_and_checks": ["Single points, in VASP unless another code is named, on r²SCAN+rVV10 structures that the learned potential PET-MAD searched, at 0 K with static nuclei. One-shot HSE06 is HSE06's energy and levels on r²SCAN+rVV10's orbitals, without self-consistency. It hasn't been checked against measurements. A search with twice the effort, from another seed, found a lower form, by over 0.02 J/m², in 3 of 34 films with an ending or moved ions that keep their phase. The largest gain was 0.09 J/m², or 8% of their mean surface energy. The records give the forms so found, but a film with no such start may have missed as much."], "members": [{"member": "monoclinic (P2₁/c), (-111)", "r²SCAN+rVV10": -0.95}, {"member": "monoclinic (P2₁/c), (111)", "note": "It was cut through a plane of cations, which left at least one face grooved or stepped, with its outer plane only partly filled. Its layers here are equal groups of cations in order of their heights as cut, and one may span two planes. It lies on another cut of the crystal than the one that breaks the fewest bonds, on which it ended higher or left its phase. Like films may lie on either cut, and a difference between them can be mainly due to that. The bare film that its change counts from lies on another cut of the crystal, so that change includes rearranging the film from one cut to the other. Its cut leaves two unlike faces.", "r²SCAN+rVV10": 1.3}, {"member": "polar orthorhombic (Pca2₁), (111)", "note": "A film that we count as having left this phase is 0.03 J/m² lower in r²SCAN+rVV10. Its faces have over 11 μC/cm² of uncancelled charge."}, {"member": "tetragonal (P4₂/nmc), (101)", "note": "It was cut through a plane of cations, which left at least one face grooved or stepped, with its outer plane only partly filled. Its layers here are equal groups of cations in order of their heights as cut, and one may span two planes. It lies on another cut of the crystal than the one that breaks the fewest bonds, on which it ended higher or left its phase. Like films may lie on either cut, and a difference between them can be mainly due to that. The bare film that its change counts from lies on another cut of the crystal, so that change includes rearranging the film from one cut to the other.", "r²SCAN+rVV10": -0.94}]}]}